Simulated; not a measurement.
{"formula": "Mg3ZrPd4", "space_group": "P4/mmm", "property": "relaxed structure and formation energy", "method": {"name": "r²SCAN", "program": "dft", "known_error": "On alloys and other crystals with few anions or none in our tests, it missed measured formation enthalpies by 0.05 eV per atom and volumes by 1.5% on average. Its competing phases and elements may have used any of our builds. Put on one zero, their energies agreed within 0.13 meV per atom in nine of ten, but about one magnetic run in fifty ended in another state."}, "notes": ["A learned potential took the relaxation's first steps, and DFT finished it. No distortion of lower symmetry was looked for, except any that an order of spins or orbitals brings, so the crystal may be unstable against one.", "The hull is built from a list of measured and predicted phases of these elements, in the same method. Most of those were relaxed by a learned potential and then loosely by DFT, which in a few left the potential's cell as it was.", "In our tests the cohesive energies of 22 transition metals missed by 0.4 eV per atom on average, and a compound carries its elements' errors in proportion.", "The states at the Fermi level are averaged over about 0.1 eV.", "A label such as Mg1 counts that element's sites, in the structure's order.", "The formation energy is relative to hcp Mg, ω-Zr (lower in r²SCAN than its usual form) and fcc Pd (ferromagnetic in r²SCAN, unlike the real metal; the moments lower that metal by about 10 meV per Pd atom).", "Our list of phases has no other structure of this formula, so none was compared."], "caution": "Some of these results are doubtful; see the notes after them.", "values": {"formation_energy_eV_per_atom": -0.694, "energy_above_hull_meV_per_atom": 15, "cohesive_energy_eV_per_atom": 4.1, "band_gap_eV": 0.0, "states_at_fermi_level_per_eV_per_atom": 0.54, "unenhanced_sommerfeld_coefficient_mJ_per_K2_per_mol_of_atoms": 1.28, "density_g_per_cm3": 7.47, "volume_Å3_per_atom": 16.38, "magnetic_order": "none", "dimensions_of_bonding": 3, "is_polar": false, "nearest_neighbours_Å": {"Mg–Pd": 2.73, "Zr–Pd": 2.89}, "neighbours": {"Mg1": "8 Pd at 2.73 Å and 4 Mg at 3.12 Å", "Mg2": "8 Pd (4 at 2.74 and 4 at 2.76 Å) and 4 Mg at 3.12 Å", "Zr": "8 Pd at 2.89 Å and 4 Zr at 3.12 Å", "Pd1": "8 Mg (4 at 2.73 and 4 at 2.74 Å) and 4 Pd at 3.12 Å", "Pd2": "4 Mg at 2.76 Å, 4 Zr at 2.89 Å and 4 Pd at 3.12 Å"}, "shortest_distances_of_other_pairs_Å": {"Mg–Zr": 3.52}, "lowest_mixture_of_other_formulas": [{"formula": "MgPd", "space_group": "Pm-3m", "share_of_atoms": 0.5, "formation_energy_eV_per_atom": -0.717, "structure_is_from": "the Materials Project"}, {"formula": "MgZrPd2", "space_group": "Fm-3m", "share_of_atoms": 0.5, "formation_energy_eV_per_atom": -0.7, "structure_is_from": "the Materials Project"}], "energy_above_that_mixture_meV_per_atom": 15}, "structure": {"cell": {"a": 3.117, "c": 13.494}, "sites": [["Mg", "1a", 0, 0, 0], ["Mg", "2g", 0, 0, 0.2392], ["Zr", "1b", 0, 0, 0.5], ["Pd", "2h", 0.5, 0.5, 0.1192], ["Pd", "2h", 0.5, 0.5, 0.3619]], "relaxed_in": "r²SCAN", "before_relaxation": {"source": "a calculated one from the Alexandria database", "space_group": "P4/mmm", "cell": {"a": 3.192, "c": 13.211}, "sites": [["Mg", "1a", 0, 0, 0], ["Mg", "2g", 0, 0, 0.2389], ["Zr", "1b", 0, 0, 0.5], ["Pd", "2h", 0.5, 0.5, 0.1195], ["Pd", "2h", 0.5, 0.5, 0.3623]]}}, "notes_on_the_results": {"notes": ["In a separate calculation of its elastic constants at 0 K, a strain lowered the structure's energy, so it came out mechanically unstable. These values are for it undistorted.", "No lower state came from starting with parallel or opposed spins. The first, coarse run had moments, which died in the relaxation."]}, "run_times": {"relaxation_and_ground_state": ["The learned potential PET-MAD, first guess at the structure, which DFT may not use (8 atoms): 13 s on 4 vCPUs (AMD EPYC).", "r²SCAN single point, 9 runs: from 9 s (8 atoms, 64 k-points, spin-polarised) to 35 s (16 atoms, 128 k-points, spin-polarised, light settings) on 4 vCPUs (AMD EPYC), summing to 2.9 min.", "r²SCAN single point (16 atoms, 128 k-points, spin-polarised, light settings): 13 s on 16 vCPUs (AMD EPYC).", "r²SCAN relaxation, 3 runs (8 atoms): from 12 s (256 k-points, spin-polarised, 5 steps) to 16 s (676 k-points, 7 steps) on 16 vCPUs (AMD EPYC), summing to 41 s.", "r²SCAN single point with band energies (8 atoms, 324 k-points, bands at 175 k-points): 27 s on 4 vCPUs (AMD EPYC).", "Together these used 28 vCPU-minutes."]}}